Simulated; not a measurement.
{"formula": "Na3GaB4O9", "space_group": "P2_1/m", "property": "relaxed structure and formation energy", "method": {"name": "r²SCAN", "program": "dft", "known_error": "On oxides and halides in our tests, it missed measured formation enthalpies by 0.07 eV per atom and volumes by 1% on average. Its competing phases and elements may have used any of our builds. Put on one zero, their energies agreed within 0.13 meV per atom in nine of ten, but about one magnetic run in fifty ended in another state."}, "notes": ["A learned potential took the relaxation's first steps, and DFT finished it. No distortion of lower symmetry was looked for, except any that an order of spins or orbitals brings, so the crystal may be unstable against one.", "The hull is built from a list of measured and predicted phases of these elements, in the same method. Most of those were relaxed by a learned potential and then loosely by DFT, which in a few left the potential's cell as it was.", "A label such as Na1 counts that element's sites, in the structure's order.", "The formation energy is relative to bcc Na, α-Ga, α-rhombohedral B and O₂ molecules.", "Our list of phases has no other structure of this formula, so none was compared.", "The gap in r²SCAN is typically 20 to 30% too narrow, by our tests."], "values": {"formation_energy_eV_per_atom": -2.449, "energy_above_hull_meV_per_atom": 0, "cohesive_energy_eV_per_atom": 5.77, "band_gap_eV": 5.17, "gap_is_direct": true, "least_direct_gap_eV": 5.17, "density_g_per_cm3": 2.99, "volume_Å3_per_atom": 10.65, "magnetic_order": "none", "dimensions_of_bonding": 3, "is_polar": false, "nearest_neighbours_Å": {"B–O": 1.37, "Ga–O": 1.83, "Na–O": 2.19}, "neighbours": {"Na1": "6 O at 2.19 to 2.56 Å", "Na2": "6 O at 2.29 to 2.58 Å [1 more O at 3.07 Å]", "Ga": "4 O (2 at 1.83 and 2 at 1.86 Å) [GaO₄ tetrahedron, angles 99 to 112°]", "B1 and B2": "4 O at 1.43 to 1.53 Å", "B3": "3 O (1 at 1.37 and 2 at 1.38 Å)", "O1": "1 B at 1.46 Å, 1 Ga at 1.83 Å (B–O–Ga 120°) and 3 Na (2 at 2.48 and 1 at 2.56 Å)", "O2": "2 B at 1.43 and 1.44 Å (113° apart) and 1 Na at 2.19 Å", "O3 and O4": "1 B at 1.38 to 1.43 Å, 1 Ga at 1.83 to 1.86 Å (B–O–Ga 117 to 119°) and 2 Na at 2.29 to 2.47 Å", "O5 and O6": "2 B at 1.37 to 1.53 Å (118 to 120° apart) and 2 Na at 2.33 to 2.58 Å"}, "shortest_distances_of_other_pairs_Å": {"Na–B": 2.79, "Na–Ga": 3.03, "Na–Na": 3.33}, "lowest_mixture_of_other_formulas": [{"formula": "NaBO2", "space_group": "R-3c", "share_of_atoms": 0.471, "formation_energy_eV_per_atom": -2.435, "structure_is_from": "the Materials Project"}, {"formula": "Na2B4O7", "space_group": "P-1", "share_of_atoms": 0.382, "formation_energy_eV_per_atom": -2.533, "structure_is_from": "the Materials Project"}, {"formula": "Ga2O3", "space_group": "C2/m", "share_of_atoms": 0.147, "formation_energy_eV_per_atom": -2.087, "structure_is_from": "the Materials Project"}], "energy_above_that_mixture_meV_per_atom": -28}, "measured": ["Measured at an unlisted temperature: a = 6.216 Å, b = 8.671 Å, c = 6.788 Å and β = 99.09° (Becker and Fröhlich, Zeitschrift für Kristallographie - New Crystal Structures 216, 31, 2001; COD 8100911). The relaxed volume is 0.2% larger. In the measured cell, the relaxed fractional coordinates put every atom within 0.04 Å of its measured place.", "Measured: volume 10.63 Å³/atom (293 K, diffraction)."], "structure": {"cell": {"a": 6.216, "b": 8.688, "c": 6.794, "beta": 99.28}, "sites": [["Na", "2e", 0.0767, 0.25, 0.0045], ["Na", "4f", 0.2477, 0.5332, 0.3231], ["Ga", "2e", 0.2925, 0.25, 0.6343], ["B", "2e", 0.484, 0.25, 0.2798], ["B", "2e", 0.6229, 0.25, 0.9719], ["B", "4f", 0.2541, 0.5446, 0.7804], ["O", "2e", 0.2824, 0.25, 0.3635], ["O", "2e", 0.4335, 0.25, 0.0656], ["O", "2e", 0.576, 0.25, 0.7586], ["O", "4f", 0.137, 0.0867, 0.72], ["O", "4f", 0.2346, 0.6106, 0.9602], ["O", "4f", 0.3839, 0.6081, 0.6553]], "relaxed_in": "r²SCAN", "before_relaxation": {"source": "a measured one from the Crystallography Open Database", "space_group": "P2_1/m", "cell": {"a": 6.216, "b": 8.671, "c": 6.788, "beta": 99.09}, "sites": [["Na", "2e", 0.0775, 0.25, 0.008], ["Na", "4f", 0.2455, 0.5341, 0.3226], ["Ga", "2e", 0.2931, 0.25, 0.6365], ["B", "2e", 0.4841, 0.25, 0.2812], ["B", "2e", 0.6203, 0.25, 0.9752], ["B", "4f", 0.2544, 0.5443, 0.7792], ["O", "2e", 0.2847, 0.25, 0.3682], ["O", "2e", 0.4325, 0.25, 0.0694], ["O", "2e", 0.5733, 0.25, 0.7617], ["O", "4f", 0.1398, 0.0877, 0.7211], ["O", "4f", 0.2362, 0.6111, 0.9591], ["O", "4f", 0.3835, 0.6087, 0.6535]]}}, "notes_on_the_results": {"notes": ["Through its 6 O, Na1 shares edges with 2 Na, 1 Ga and 2 B, and corners with 2 Na (Na–O–Na 83°), 1 Ga and 5 B. Through its 6 O, Na2 shares edges with 2 Na and 2 B, and corners with 3 Na (Na–O–Na 83 to 165°), 3 Ga and 5 B. Through its 4 O, Ga shares an edge with 1 Na, and corners with 7 Na and 4 B. Through its 4 O, B1 shares edges with 3 Na, and corners with 2 Na, 1 Ga and 3 B (B–O–B 113 to 120°). Through its 4 O, B2 shares edges with 3 Na, and corners with 1 Na, 1 Ga and 3 B (B–O–B 113 to 118°). Through its 3 O, B3 shares corners with 6 Na, 1 Ga and 2 B (B–O–B 118 to 120°).", "The relaxed crystal is itself among the listed phases, one from the Materials Project, and the Materials Project or the COD lists a sample in its space group.", "No moments survive from a start with parallel spins.", "The band gap is direct, at Γ."]}, "run_times": {"relaxation_and_ground_state": ["The learned potential PET-MAD, first guess at the structure, which DFT may not use (34 atoms): 14 s on 4 vCPUs (AMD EPYC).", "r²SCAN single point, 2 runs (34 atoms): 11 s (108 k-points) and 12 s (36 k-points, spin-polarised) on 16 vCPUs (AMD EPYC).", "r²SCAN relaxation (34 atoms, 36 k-points, 5 steps): 16 s on 16 vCPUs (AMD EPYC).", "r²SCAN single point with band energies, 2 runs (34 atoms, 36 k-points): 5 s (bands at 5 k-points) and 20 s (bands at 88 k-points) on 16 vCPUs (AMD EPYC).", "Together these used 18 vCPU-minutes."]}}